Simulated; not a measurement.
{"formula": "YCrO4", "space_group": "I4_1/amd", "property": "the elastic constants, and the bulk, shear and Young's moduli", "method": {"name": "small strains, starting from the crystal as relaxed in vdW-DF3-opt2", "program": "VASP 6.6.1", "run_in": "vdW-DF3-opt2", "as_run": ["VASP strained the relaxed crystal, in vdW-DF3-opt2."], "in_general": "The cell is strained slightly along each independent direction, its atoms are relaxed, and the elastic constants are read from the stresses, in the ground state's own method and magnetic order. The moduli are Hill's means for a dense polycrystal at 0 K. They say how a perfect crystal gives at first, and nothing of when it yields or breaks. Our DFT code, VASP or ABINIT gives the forces and stresses, and our own scripts fit the constants to them. Outside our DFT code they also relax the atoms, and they correct VASP's stress for its cutoff.", "caveats": ["The ground state's runs didn't search the filling of the open d or f shell, so a state of lower energy, perhaps with a gap, may have been missed."]}, "notes": ["VASP strained the relaxed crystal, in vdW-DF3-opt2."], "caution": "Some of these results are doubtful; see the notes after them.", "structure": {"origin_choice": 2, "cell": {"a": 7.11, "c": 6.245}, "sites": [["Y", "4a", 0, 0.75, 0.125], ["Cr", "4b", 0, 0.25, 0.375], ["O", "16h", 0, 0.0663, 0.201]], "relaxed_in": "vdW-DF3-opt2", "starting_structure": "a measured one from the Crystallography Open Database"}, "values": {"bulk_modulus_in_GPa": 135, "shear_modulus_in_GPa": 47, "Young's_modulus_in_GPa": 126}, "notes_on_the_results": {"notes": ["Elastic constants in GPa (atoms relaxed under strains of about 2%, x along a and y in the plane of a and b): C₁₁ = 234, C₁₂ = 56.0, C₁₃ = 87.9, C₃₃ = 303, C₄₄ = 46.0, C₆₆ = 14.4.", "A polycrystal, by Hill's mean: bulk modulus 135 GPa, shear modulus 47.1 GPa, Young's modulus 126 GPa, Poisson's ratio 0.34. The crystal is so anisotropic that the mean is only a rough guide, since Reuss's and Voigt's bounds put the shear modulus between 36.9 and 57.2 GPa."]}, "run_times": {"this_calculation": ["The learned potential PET-OMat, finite-difference Hessian to precondition DFT's relaxation, 5 runs (12 atoms): 8 to 10 s each on 4 vCPUs (AMD EPYC), summing to 46 s.", "VASP, vdW-DF3-opt2 relaxation in a fixed cell for the elastic constants, 5 runs (12 atoms, 10×10×10 k-mesh, spin-polarised): from 22 min (2 steps) to 5.9 h (7 steps) on 16 vCPUs, summing to 12 h.", "Together these used 197 vCPU-hours."]}}